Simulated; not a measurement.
{"formula": "TlGeF3", "space_group": "P2_1/m", "property": "electric field gradients and quadrupole couplings", "method": {"name": "r²SCAN+rVV10", "program": "dft", "known_error": "In our tests on 74 crystals, 83 quadrupole couplings of various elements lay typically 10% from the measured ones, and within 25% four times in five, though small ones can be far off."}, "notes": ["The gradients are for atoms at rest. Vzz is the tensor's principal value of largest size. A coupling is the size of eQVzz/h, for the isotope's tabulated quadrupole moment Q (Stone, IAEA, INDC(NDS)-0833, 2021). A site's number counts its element's sites in the structure's order.", "Spin–orbit coupling is left out, which can move the gradients at and beside Tl. In our tests it moved some heavy elements' by next to nothing, and Bi's in Bi₂Se₃ by over half.", "We haven't compared a gradient at Tl with measurement, so the known error doesn't cover it.", "The remaining notes are on the crystal's structure and ground state.", "Without spin–orbit coupling, the gap in r²SCAN+rVV10 of a halide of Tl or Pb is typically about 10% too narrow."], "structure": {"cell": {"a": 4.748, "b": 5.782, "c": 7.025, "beta": 105.87}, "sites": [["Tl", "2e", 0.1557, 0.25, 0.2983], ["Ge", "2e", 0.4365, 0.25, 0.8537], ["F", "2e", 0.8064, 0.25, 0.8188], ["F", "4f", 0.3163, 0.0258, 0.6623]], "relaxed_in": "r²SCAN+rVV10", "starting_structure": "a calculated one from the Alexandria database"}, "values": {"sites": {"Tl": {"Vzz_1e21_V_per_m2": -1.76, "asymmetry": 0.58}, "Ge": {"Vzz_1e21_V_per_m2": -19.0, "asymmetry": 0.03, "Vzz_axis": "at 54° to its shortest bond (to F)", "isotope": "73Ge", "quadrupole_coupling_size_MHz": 90.1, "highest_NQR_line_MHz": 15.0}, "F1": {"Vzz_1e21_V_per_m2": 9.87, "asymmetry": 0.23}, "F2": {"Vzz_1e21_V_per_m2": 9.67, "asymmetry": 0.06}}}, "ground_state": {"method": "r²SCAN+rVV10", "program": "dft", "energy_above_hull_meV_per_atom": 75, "magnetic_order": "none"}, "notes_on_the_results": {"notes": ["By Löwdin's projections, Ge's p orbital along the axis of Vzz holds 0.70 electrons, and the two across it 0.37 each on average. These counts move charge from anions to cations, so they compare only between sites with like neighbours, and to about 0.03 electron. In our tests such counts followed large changes of a gradient, but not always those of about 10%."]}, "run_times": {"this_property": ["r²SCAN+rVV10 single point with electric field gradients (10 atoms, 216 k-points): 9 s on 16 vCPUs (Intel Xeon).", "r²SCAN+rVV10 single point (10 atoms, 216 k-points): 11 s on 16 vCPUs (Intel Xeon).", "Together these used 5.3 vCPU-minutes."]}}